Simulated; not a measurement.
{"formula": "KTaO3", "space_group": "Pm-3m", "property": "the optical frequencies, with the atoms that move in each", "method": {"name": "lattice dynamics at Γ, starting from the crystal as relaxed in LAK", "program": "VASP 6.6.1", "run_in": "LAK", "as_run": ["VASP calculated the vibrations at Γ from displacements in LAK, for the relaxed crystal."], "in_general": "The harmonic frequencies at the zone centre of the primitive cell are calculated in the ground state's own method and magnetic order, for a metal or an insulator. They leave out the longitudinal shift, anharmonicity and the rest of the zone, so they can't show that a crystal is stable. Against 15 or more crystals' measurements, r²SCAN's and HSE06's highest frequency was typically 2 or 3% off, more if soft. Our DFT code gives the force constants, or VASP the forces on displaced atoms, from which our own scripts take them. The scripts impose the crystal's symmetry and the acoustic sum rule, and find the modes.", "caveats": ["An imaginary frequency means that in LAK the crystal would distort along that vibration."]}, "notes": ["VASP calculated the vibrations at Γ from displacements in LAK, for the relaxed crystal."], "caution": "Some of these results are doubtful; see the notes after them.", "values": {"lowest_optical_vibration_at_Γ_in_cm⁻¹": -60, "highest_vibration_at_Γ_without_the_longitudinal_shift_in_cm⁻¹": 527}, "structure": {"cell": {"a": 4.006}, "sites": [["K", "1a", 0, 0, 0], ["Ta", "1b", 0.5, 0.5, 0.5], ["O", "3c", 0, 0.5, 0.5]], "relaxed_in": "LAK", "starting_structure": "a measured one from the Crystallography Open Database"}, "notes_on_the_results": {"notes": ["Optical vibrations at Γ in cm⁻¹, each with the element that has the largest share of its kinetic energy: 60i (×3, 72% O), 192 (×3, 83% K), 273 (×3, 100% O), 527 (×3, 100% O). In a polar crystal these are the transverse frequencies.", "An imaginary frequency means that in LAK the crystal would distort along that vibration. Moving the atoms along the vibration at 60i cm⁻¹ would lower the space group to P4mm, R3m or Amm2, or further, depending on how its components are combined.", "With an imaginary vibration, no element's frequency in step with its copies is given, nor the root mean square of all."]}, "run_times": {"this_calculation": ["VASP, LAK forces in one displaced cell for Γ phonons, 8 runs (5 atoms, 128 k-points): 20 to 45 s each on 16 vCPUs, summing to 4.0 min."]}}